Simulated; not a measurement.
{"property": "formation energy and charge levels of a defect in a 2D semiconductor or insulator", "host": "monolayer HfS₂ (1T)", "formula": "HfS2", "defect": "the atoms of CO on a site of S", "symbol": "CO_S", "series": ["Groups on a site of S, in monolayer HfS₂, with what is put in changing", "Monolayers with CO on the site of an anion, with the host changing"], "method": "Plane-wave PAW DFT in our DFT code, on a free-standing monolayer that repeats only in its plane, with no symmetry and no vibrations. r²SCAN+rVV10 made 91 rough relaxations in a cell of 36 sites at one k-point, from different sites, remade bonds, random moves and net spins, and from the lowest neutral shapes among 120 relaxations in the learned potential PET-MAD and in another. r²SCAN+rVV10 relaxed the lowest few at each charge in the main cell of 108 sites at Γ, and HSE06, which has no dispersion here, relaxed the lowest few of those, and each charge's shape at the next. r²SCAN+rVV10 also tried HSE06's lowest. rev-vdW-DF2 relaxed only r²SCAN+rVV10's lowest, or failing that HSE06's. Each of these three functionals has its own lattice, which is held. Forces were brought under 0.025 eV/Å. The charges from −2 to +2 were tried. The screened hybrid is a single point on HSE06's structure. It is r²SCAN with a share of exact exchange that follows the sheet's calculated screening, from 10% at short range to 100% at long range. Spin–orbit coupling is only in the values that name it, which are single points with any moment along the normal. Each listed charge's lowest state in the main cell was tested by our DFT code's search for lower electronic states. A charged cell is corrected to a lone defect by our own form of the dielectric-slab correction (after Komsa and others, Phys. Rev. X 4, 031044), with r²SCAN+rVV10's static polarisabilities and the far atoms' potentials.", "lab_check_and_known_error": "This kind missed its lab check for levels, sites and ionisation energies, and passed it for the type of doping. The levels were measured by tunnelling in Mo and W dichalcogenides on substrates, while these sheets are free, and are themselves uncertain by 0.1 to 0.35 eV. With spin–orbit shifts added, HSE06's one-electron levels missed 21 measured depths by 0.30 eV on average (14% of the gap, against a mark of 10%), mostly by being shallower, and ordered 87% of clearly different pairs rightly. Its charge transition levels missed 12 by 0.29 eV (15%), the screened hybrid's by 0.27 (14%), and both ordered only 55% rightly. HSE06 had the measured type of doping in 24 of 26 cases, and the site, shape or spin in 10 of 14, some of them measured on thicker crystals, and two hosts' ionisation energies missed by 3% on average. Before doubtful measurements were set aside those were 25 of 29, 10 of 15 and, for three hosts, 6%. No formation energy was checked against a measurement. In r²SCAN+rVV10, and mostly in Mo and W dichalcogenides, a cell about twice as large moved formation energies and levels by 0.02 eV on average (under 1% of the mean energy or gap), though a shallow carrier's can move by 0.2. In that functional VASP repeated 49 formation energies to 0.02 eV on average (0.7% of their mean size), and 99 levels to under 0.01 eV (0.3% of the gap). In 59 cases from across this kind, a search with three times the starts found an HSE06 state that was over 0.1 eV lower (4% of a typical gap) at 10 of 195 charges, by up to 0.85 eV, though at none in a Mo or W dichalcogenide.", "definitions": "A defect counts as named while its guests stay near their sites and no other atom leaves its own by most of a bond. Other defects of the same atoms, such as swaps, weren't searched in full. Charge transition levels are thermodynamic, between the lowest shapes and spins found at each charge, and include the weakly screened energy of charging a sheet in vacuum. Of the band gaps, only the screened hybrid's and G₀W₀'s have that energy too, so a level just beyond another method's edge (a negative depth) can be inside a free sheet's gap. The screened hybrid's depths can be a few tenths of an eV too large, as its gap is mostly wider than G₀W₀'s and lacks spin–orbit coupling. A substrate or a dielectric would narrow the gap, and make donors and acceptors shallower. A carrier spreads over the cell if its mean weight on the outer half of the atoms is over 60% of that on all. A charge that is only such a carrier isn't counted, and a method that doesn't hold a charge has no value for its levels. A defect that is positive at mid-gap acts as a donor, and one that is negative as an acceptor, while a neutral one may still be a deep trap. There two charges are given where a level lies within 0.1 eV, and a neutral defect's spread carrier counts as given up. The screening length is 2π times the in-plane polarisability. One-electron levels are Kohn–Sham eigenvalues above that method's valence band, aligned by the far atoms with no charge correction. They're among the ten bands on either side of the last filled one, less those that spread over the cell. Without spin or spin–orbit coupling each holds two electrons. HSE06's solid reservoirs have r²SCAN+rVV10's cells, which are scaled to its own minimum unless they hold layers, chains or molecules. In a limit that is rich in one of the host's elements, the monolayer sets the other's, and no further compound is considered. A method in which the monolayer is unstable against its elements has no such limits. Heights count from the bent sheet, and nearest atoms are in Å from the defect's middle, with z along the normal. Moments are Hirshfeld's. A small v is a vacancy.", "notes": ["In HSE06 and r²SCAN+rVV10 neutral CO_S is metastable, since the same atoms are lower as another defect, which is described at the end. No barrier between them was calculated, and no other neutral value is of that form.", "CO_S(+1) is counted, in r²SCAN+rVV10 and the runs that start from it, with another shape. There: One C lies 0.11 Å outwards and 0.49 Å sideways from a site of S, with 1 O at 1.15 Å and 1 Hf at 2.31 Å. From it, that site's other neighbours are 2 Hf at 3.02 and 3.22 Å. One O lies 1.12 Å outwards and 0.07 Å sideways from a site of S, with 1 C at 1.15 Å. The sheet bends by 0.1 Å across the cell.", "In HSE06 and the screened hybrid the charge -1 is stable over less than 0.15 eV, which is within the method's error."], "host_values": {"lattice_constants_Å": {"HSE06": [3.649], "r²SCAN+rVV10": [3.633], "rev-vdW-DF2": [3.629]}, "bonds_in_HSE06_Å": {"Hf–S": [2.55]}, "band_gap_eV": {"HSE06": 2.18, "screened hybrid": 3.05, "r²SCAN+rVV10": 1.63, "rev-vdW-DF2": 1.22, "r²SCAN+rVV10 with spin–orbit coupling": 1.56, "G₀W₀ from r²SCAN, on HSE06's structure": 3.04}, "valence_band_from_the_vacuum_eV": {"HSE06": -7.06, "screened hybrid": -7.5, "r²SCAN+rVV10": -6.71, "rev-vdW-DF2": -6.52, "r²SCAN+rVV10 with spin–orbit coupling": -6.64}, "static_screening_length_in_r²SCAN+rVV10_Å": 101.8, "carriers_trapped_by_the_perfect_sheet": {"about": "In the same cells and methods, the sheet with no defect was searched for a pair of holes or of electrons that traps itself, from joined atoms and broken bonds, and in HSE06 for a single carrier, from a few distortions. A positive depth means that they are lower trapped than in the band, and a negative one that the state is metastable. No barrier to trapping was calculated, and none of this was checked against a measurement.", "states": [{"carriers": "two holes", "structure_in_HSE06": "Of the host's atoms, these have drawn together: S–S from 3.65 to 2.09 Å. Of the host's atoms, these have drawn apart: Hf–S from 2.55 to 3.66 Å (×2). The sheet bends by 0.2 Å across the cell.", "transition": "(+2/0)", "above_the_valence_band_eV": {"HSE06": -0.27, "screened hybrid": 0.06, "r²SCAN+rVV10": -0.7}}]}, "formation_energy_eV_per_formula_unit": {"HSE06": -5.32, "r²SCAN+rVV10": -5.21, "rev-vdW-DF2": -4.72}}, "formation_energy_when_neutral_eV": {"caution": "Some of these results are doubtful; see the notes after them.", "from graphite, O₂ gas and α-S": {"HSE06": 1.75, "r²SCAN+rVV10": 1.54, "rev-vdW-DF2": 1.25}, "on the two limits": "They are lower bounds, since a guest's own compounds with the host's elements may form first, which can raise them by several eV.", "Hf-rich, with C from graphite and O from O₂ gas": {"HSE06": -0.91, "r²SCAN+rVV10": -1.06, "rev-vdW-DF2": -1.1}, "S-rich, with C from graphite and O from O₂ gas": {"HSE06": 1.75, "r²SCAN+rVV10": 1.54, "rev-vdW-DF2": 1.25}, "notes_on_the_results": {"caution": ["At the charge 0 the same atoms were 0.1 eV lower as another defect, in HSE06, which isn't counted."]}}, "charge_with_the_Fermi_level_at_mid_gap": {"HSE06": "+2 or 0", "screened hybrid": "+2 or 0", "r²SCAN+rVV10": "0", "rev-vdW-DF2": "0"}, "charges_stable_within_the_gap": {"HSE06": [2, 0, -1, -2], "screened hybrid": [2, 0, -1, -2]}, "charge_transition_levels": [{"transition": "(+2/+1)", "from_the_vacuum_eV": {"HSE06": -5.74, "screened hybrid": -5.8, "r²SCAN+rVV10": -5.86, "rev-vdW-DF2": -5.93, "r²SCAN+rVV10 with spin–orbit coupling": -5.85}, "above_the_valence_band_eV": {"HSE06": 1.32, "screened hybrid": 1.69, "r²SCAN+rVV10": 0.85, "rev-vdW-DF2": 0.59, "r²SCAN+rVV10 with spin–orbit coupling": 0.79}, "below_the_conduction_band_eV": {"HSE06": 0.86, "screened hybrid": 1.36, "r²SCAN+rVV10": 0.77, "rev-vdW-DF2": 0.63, "r²SCAN+rVV10 with spin–orbit coupling": 0.78}, "notes_on_the_results": {"caution": ["At the charge +1, r²SCAN+rVV10 has another shape or spin than HSE06, and rev-vdW-DF2 starts from that. In HSE06 the charge +1 is never the lowest (negative U)."]}}, {"transition": "(+1/0)", "caution": "Some of these results are doubtful; see the notes after them.", "from_the_vacuum_eV": {"HSE06": -6.1, "screened hybrid": -6.25, "r²SCAN+rVV10": -6.17, "rev-vdW-DF2": -6.16, "r²SCAN+rVV10 with spin–orbit coupling": -6.16}, "above_the_valence_band_eV": {"HSE06": 0.96, "screened hybrid": 1.24, "r²SCAN+rVV10": 0.54, "rev-vdW-DF2": 0.36, "r²SCAN+rVV10 with spin–orbit coupling": 0.48}, "below_the_conduction_band_eV": {"HSE06": 1.22, "screened hybrid": 1.81, "r²SCAN+rVV10": 1.08, "rev-vdW-DF2": 0.86, "r²SCAN+rVV10 with spin–orbit coupling": 1.08}, "notes_on_the_results": {"caution": ["In HSE06 at the charge 0 the group has parted, so this level includes breaking its bond. At the charge +1, r²SCAN+rVV10 has another shape or spin than HSE06, and rev-vdW-DF2 starts from that. At the charge 0 the same atoms were 0.1 eV lower as another defect, in HSE06, which isn't counted. In HSE06 the charge +1 is never the lowest (negative U)."]}}, {"transition": "(0/-1)", "caution": "Some of these results are doubtful; see the notes after them.", "from_the_vacuum_eV": {"HSE06": -5.42, "screened hybrid": -5.5, "r²SCAN+rVV10": -5.5, "rev-vdW-DF2": -5.47, "r²SCAN+rVV10 with spin–orbit coupling": -5.49}, "above_the_valence_band_eV": {"HSE06": 1.64, "screened hybrid": 2.0, "r²SCAN+rVV10": 1.21, "rev-vdW-DF2": 1.05, "r²SCAN+rVV10 with spin–orbit coupling": 1.15}, "below_the_conduction_band_eV": {"HSE06": 0.54, "screened hybrid": 1.06, "r²SCAN+rVV10": 0.42, "rev-vdW-DF2": 0.18, "r²SCAN+rVV10 with spin–orbit coupling": 0.42}, "notes_on_the_results": {"caution": ["In HSE06 at the charge 0 the group has parted, so this level includes breaking its bond. At the charge 0 the same atoms were 0.1 eV lower as another defect, in HSE06, which isn't counted."]}}, {"transition": "(-1/-2)", "from_the_vacuum_eV": {"HSE06": -5.36, "screened hybrid": -5.38, "r²SCAN+rVV10": -5.35, "rev-vdW-DF2": -5.48, "r²SCAN+rVV10 with spin–orbit coupling": -5.35}, "above_the_valence_band_eV": {"HSE06": 1.7, "screened hybrid": 2.11, "r²SCAN+rVV10": 1.36, "rev-vdW-DF2": 1.04, "r²SCAN+rVV10 with spin–orbit coupling": 1.29}, "below_the_conduction_band_eV": {"HSE06": 0.48, "screened hybrid": 0.94, "r²SCAN+rVV10": 0.27, "rev-vdW-DF2": 0.18, "r²SCAN+rVV10 with spin–orbit coupling": 0.27}}, {"transition": "(+2/0)", "caution": "Some of these results are doubtful; see the notes after them.", "from_the_vacuum_eV": {"HSE06": -5.92, "screened hybrid": -6.03, "r²SCAN+rVV10": -6.01, "rev-vdW-DF2": -6.04, "r²SCAN+rVV10 with spin–orbit coupling": -6.01}, "above_the_valence_band_eV": {"HSE06": 1.14, "screened hybrid": 1.47, "r²SCAN+rVV10": 0.7, "rev-vdW-DF2": 0.47, "r²SCAN+rVV10 with spin–orbit coupling": 0.63}, "below_the_conduction_band_eV": {"HSE06": 1.04, "screened hybrid": 1.59, "r²SCAN+rVV10": 0.93, "rev-vdW-DF2": 0.75, "r²SCAN+rVV10 with spin–orbit coupling": 0.93}, "notes_on_the_results": {"caution": ["In HSE06 at the charge 0 the group has parted, so this level includes breaking its bond. At the charge 0 the same atoms were 0.1 eV lower as another defect, in HSE06, which isn't counted."]}}], "agreement_of_the_methods": "HSE06, r²SCAN+rVV10 and rev-vdW-DF2 agree on the sign of the formation energy from the elements, and span 0.50 eV, or 29% of the largest. HSE06, screened hybrid, r²SCAN+rVV10 and rev-vdW-DF2 agree on its charge at mid-gap, though a level lies close to there. From the vacuum, the 4 functionals' (+2/+1) levels span 0.19 eV, or 9% of HSE06's gap. From the vacuum, the 4 functionals' (+1/0) levels span 0.15 eV, or 7% of HSE06's gap. From the vacuum, the 4 functionals' (0/-1) levels span 0.08 eV, or 4% of HSE06's gap. From the vacuum, the 4 functionals' (-1/-2) levels span 0.13 eV, or 6% of HSE06's gap. From the vacuum, the 4 functionals' (+2/0) levels span 0.12 eV, or 5% of HSE06's gap.", "states": [{"charge": 2, "method": "HSE06", "net_spin_μB": 0, "structure": "One C lies 0.47 Å outwards and 0.77 Å sideways from a site of S, with 1 O at 1.12 Å and 1 Hf at 2.51 Å. From it, that site's other neighbours are 2 Hf at 3.62 Å. One O lies 1.49 Å outwards and 0.30 Å sideways from a site of S, with 1 C at 1.12 Å. The sheet bends by 0.2 Å across the cell.", "Bader_charges_e": ["C +1.07", "O -1.12"], "one_electron_levels_in_the_gap_eV": {"HSE06": [], "r²SCAN+rVV10 with spin–orbit coupling": []}, "charge_correction_eV": 1.92, "nearest_atoms": ["C -0.20 0.12 1.76", "O 0.20 -0.12 2.77", "Hf -1.55 0.89 -0.22", "S -3.16 -0.26 1.33", "S -1.36 2.87 1.33", "Hf 2.56 0.95 -0.43", "Hf 0.46 -2.69 -0.43", "S 4.01 -0.21 1.23", "S 2.19 -3.37 1.23", "S 2.30 2.78 1.25", "S -1.26 -3.38 1.25", "S 0.44 1.78 -1.49", "S -1.32 -1.27 -1.49", "S 2.23 -1.28 -1.55"]}, {"charge": 1, "method": "HSE06", "net_spin_μB": 1, "structure": "One C lies 0.41 Å outwards and 0.66 Å sideways from a site of S, with 1 O at 1.14 Å and 1 Hf at 2.30 Å. From it, that site's other neighbours are 2 Hf at 3.41 and 3.45 Å. One O lies 1.44 Å outwards and 0.15 Å sideways from a site of S, with 1 C at 1.14 Å. The sheet bends by 0.2 Å across the cell.", "largest_moments_μB": ["Hf 0.25", "C 0.18", "O 0.14", "Hf 0.08", "Hf 0.07"], "Bader_charges_e": ["C +0.77", "O -1.13"], "one_electron_levels_in_the_gap_eV": {"HSE06": ["1.37: up, filled, 35% on Hf, 30% on S, 24% on C, 11% on O"], "r²SCAN+rVV10 with spin–orbit coupling": ["1.12: filled"]}, "charge_correction_eV": 0.48, "nearest_atoms": ["C -0.22 0.13 1.74", "O 0.22 -0.13 2.76", "Hf -1.51 0.88 -0.02", "Hf 0.33 -2.50 -0.37", "Hf 2.36 1.00 -0.37", "S -3.29 -0.24 1.41", "S -1.43 2.99 1.41", "S 2.08 -3.27 1.26", "S 3.89 -0.14 1.26", "S 2.20 2.87 1.29", "S -1.38 -3.31 1.29", "S 0.31 1.90 -1.49", "S -1.49 -1.20 -1.51", "S 2.15 -1.22 -1.57"], "next_states_found": [{"higher_by_eV": {"HSE06": 0.54}, "net_spin_μB": 1, "structure": "One C lies 0.27 Å from the sheet's middle plane, bridging two atoms, with 2 S at 1.77 Å and 3 Hf at 2.23, 2.28 and 2.31 Å. One O lies 0.72 Å inwards and 0.29 Å sideways from a site of S, with 3 Hf at 2.05, 2.08 and 2.13 Å."}]}, {"charge": 0, "method": "HSE06", "net_spin_μB": 0, "structure": "One C lies 0.29 Å from the sheet's middle plane, bridging two atoms, with 2 S at 1.81 and 1.84 Å and 3 Hf at 2.15, 2.17 and 2.25 Å. One O lies 0.71 Å inwards and 0.27 Å sideways from a site of S, with 3 Hf at 2.04, 2.09 and 2.14 Å.", "Bader_charges_e": ["C -1.08", "O -1.34"], "one_electron_levels_in_the_gap_eV": {"HSE06": ["0.19: filled, 72% on S, 15% on Hf, 13% on C"], "r²SCAN+rVV10 with spin–orbit coupling": ["0.13 (×2): filled"]}, "nearest_atoms": ["C -0.16 1.30 0.26", "O 0.16 -1.30 0.67", "S -1.49 2.01 1.26", "S 0.06 1.16 -1.56", "Hf 0.26 -3.15 -0.18", "Hf -1.56 -0.33 -0.03", "Hf 1.73 0.07 0.19", "Hf 0.45 3.36 0.02", "S 2.22 2.25 1.55", "S 2.09 -2.01 -1.49", "S -1.66 -2.25 -1.62", "S -1.56 -4.22 1.32", "S 3.73 -1.04 1.47", "S 1.99 -4.21 1.35", "S -3.41 -1.16 1.40", "S -3.35 0.95 -1.48", "S -1.47 4.25 -1.46", "Hf -3.42 3.16 -0.25"], "next_states_found": [{"higher_by_eV": {"HSE06": 0.43}, "net_spin_μB": 2, "structure": "One C lies 0.28 Å inwards and 0.24 Å sideways from a site of S, with 1 O at 1.23 Å and 3 Hf at 2.19, 2.45 and 2.63 Å. One O lies 0.47 Å outwards and 0.75 Å sideways from a site of S, with 1 C at 1.23 Å and 1 Hf at 2.27 Å."}, {"higher_by_eV": {"HSE06": 0.46}, "net_spin_μB": 2, "structure": "One C lies 0.34 Å inwards and 0.31 Å sideways from a site of S, with 1 O at 1.23 Å and 3 Hf at 2.16 and 2.50 (×2) Å. One O lies 0.24 Å outwards and 0.76 Å sideways from a site of S, with 1 C at 1.23 Å and 2 Hf at 2.46 Å."}]}, {"charge": -1, "method": "HSE06", "net_spin_μB": 1, "structure": "One C lies 0.42 Å inwards and 0.27 Å sideways from a site of S, with 1 O at 1.30 Å and 3 Hf at 2.08 and 2.29 (×2) Å. One O lies 0.12 Å outwards and 0.90 Å sideways from a site of S, with 1 C at 1.30 Å and 2 Hf at 2.23 Å.", "largest_moments_μB": ["C 0.35", "O 0.16", "Hf 0.14", "Hf 0.08", "Hf 0.08"], "Bader_charges_e": ["C -0.28", "O -1.23"], "one_electron_levels_in_the_gap_eV": {"HSE06": ["0.12 (×2): up, filled, 50% on S, 24% on C, 18% on Hf, 8% on O", "0.23: down, filled, 42% on S, 26% on C, 23% on Hf, 9% on O", "1.61: down, empty, 39% on Hf, 26% on C, 25% on S, 10% on O"], "r²SCAN+rVV10 with spin–orbit coupling": ["0.08 (×2): filled", "0.20: filled", "0.94: empty"]}, "charge_correction_eV": 0.46, "nearest_atoms": ["C 0.00 -0.58 1.05", "O 0.00 0.58 1.62", "Hf 0.00 -2.29 -0.13", "Hf 1.74 0.66 0.23", "Hf -1.75 0.66 0.24", "S 1.86 2.93 1.53", "S -1.86 2.93 1.53", "S 0.00 1.76 -1.30", "S -1.91 -1.30 -1.47", "S 1.91 -1.30 -1.47", "S 1.79 -3.49 1.37", "S -1.80 -3.49 1.37", "Hf 0.00 3.87 0.09", "S -3.65 -0.37 1.54", "S 3.65 -0.37 1.54"]}, {"charge": -2, "method": "HSE06", "net_spin_μB": 0, "structure": "One C lies 0.40 Å inwards and 0.27 Å sideways from a site of S, with 1 O at 1.35 Å and 3 Hf at 2.00 and 2.21 (×2) Å. One O lies 0.16 Å outwards and 0.94 Å sideways from a site of S, with 1 C at 1.35 Å and 2 Hf at 2.17 Å. The sheet bends by 0.1 Å across the cell.", "Bader_charges_e": ["C -0.61", "O -1.21"], "one_electron_levels_in_the_gap_eV": {"HSE06": ["0.13: filled, 49% on S, 23% on C, 22% on Hf, 7% on O", "0.54: filled, 33% on C, 30% on Hf, 24% on S, 13% on O"], "r²SCAN+rVV10 with spin–orbit coupling": ["0.10 (×2): filled", "0.46 (×2): filled"]}, "charge_correction_eV": 1.89, "nearest_atoms": ["C 0.00 -0.61 1.10", "O 0.00 0.61 1.68", "Hf 0.00 -2.25 -0.04", "Hf 1.65 0.61 0.27", "Hf -1.66 0.61 0.28", "S 1.87 2.92 1.55", "S -1.87 2.92 1.55", "S 0.00 1.77 -1.30", "S -1.92 -1.34 -1.43", "S 1.91 -1.34 -1.44", "S -1.82 -3.53 1.42", "S 1.82 -3.54 1.41", "Hf 0.00 3.83 0.13", "S -3.66 -0.38 1.56", "S 3.66 -0.38 1.55"]}], "lowest_neutral_shapes_of_the_search": [{"method": "r²SCAN+rVV10, roughly, in the small cell", "above_the_lowest_eV": 0.0, "net_spin_μB": 0, "structure": "One C lies 0.29 Å from the sheet's middle plane, bridging two atoms, with 2 S at 1.81 and 1.85 Å and 3 Hf at 2.14, 2.16 and 2.25 Å. One O lies 0.70 Å inwards and 0.26 Å sideways from a site of S, with 3 Hf at 2.03, 2.11 and 2.13 Å."}, {"method": "r²SCAN+rVV10, roughly, in the small cell", "above_the_lowest_eV": 0.2, "net_spin_μB": 2, "structure": "One C lies 0.31 Å inwards and 0.23 Å sideways from a site of S, with 1 O at 1.24 Å and 3 Hf at 2.20, 2.45 and 2.56 Å. One O lies 0.45 Å outwards and 0.75 Å sideways from a site of S, with 1 C at 1.24 Å and 1 Hf at 2.27 Å."}, {"method": "r²SCAN+rVV10, roughly, in the small cell", "above_the_lowest_eV": 0.2, "net_spin_μB": 2, "structure": "One C lies 0.37 Å inwards and 0.30 Å sideways from a site of S, with 1 O at 1.24 Å and 3 Hf at 2.15 and 2.46 (×2) Å. One O lies 0.22 Å outwards and 0.79 Å sideways from a site of S, with 1 C at 1.24 Å and 2 Hf at 2.42 and 2.44 Å."}, {"method": "r²SCAN+rVV10, roughly, in the small cell", "above_the_lowest_eV": 0.28, "net_spin_μB": 0, "structure": "One C lies 0.24 Å inwards and 0.40 Å sideways from a site of S, with 1 O at 1.22 Å and 3 Hf at 2.15, 2.33 and 2.97 Å. One O lies 0.42 Å outwards and 0.72 Å sideways from a site of S, with 1 C at 1.22 Å and 1 Hf at 2.23 Å."}], "the_same_neutral_atoms_as_another_defect": {"lower_by_eV": {"HSE06": 0.11, "r²SCAN+rVV10": 0.29}, "method": "HSE06", "net_spin_μB": 0, "structure": "One S lies 0.79 Å outwards and 0.95 Å sideways from a site of S, with 1 C at 1.61 Å and 2 Hf at 2.58 and 3.14 Å. From it, that site's other neighbours are 1 Hf at 3.76 Å. One C lies 0.38 Å inwards and 0.18 Å sideways from a site of S, with 1 S at 1.61 Å and 3 Hf at 2.19, 2.34 and 2.54 Å. One O lies 0.79 Å inwards and 0.07 Å sideways from a site of S, with 3 Hf at 2.06 (×2) and 2.18 Å. Those two sites are 3.65 Å apart, in one plane of atoms."}, "run_times": ["r²SCAN+rVV10 single point in our DFT code (36 atoms): 14 s on 4 vCPUs (AMD EPYC).", "r²SCAN+rVV10 rough relaxations of the search, up to eight in turn, in our DFT code, 17 runs (37 atoms): 74 to 1,155 s each on 4 vCPUs (AMD EPYC 9755).", "relaxations with a learned potential, and not DFT (37 atoms): 3 s on one shared H100.", "relaxations with the learned potential PET-MAD, and not DFT (37 atoms): 134 s on 16 vCPUs (AMD EPYC).", "r²SCAN+rVV10 single point in our DFT code, 7 runs (108 to 109 atoms): 45 to 186 s each on 16 vCPUs (AMD EPYC, AMD EPYC 9755, Intel Xeon 6975P-C).", "r²SCAN+rVV10 relaxation in our DFT code, 13 runs (109 atoms): 159 to 1,299 s each on 16 vCPUs (AMD EPYC 9755, Intel Xeon 6975P-C).", "HSE06 single point in our DFT code (108 atoms): 14 s on one H200.", "HSE06 relaxation in our DFT code, 17 runs (109 atoms): 17 to 61 s each on one H100.", "r²SCAN+rVV10 search for a lower electronic state in our DFT code, 7 runs (109 atoms): 503 to 1,695 s each on 16 vCPUs (AMD EPYC 9755, Intel Xeon 6975P-C).", "HSE06 search for a lower electronic state in our DFT code, 6 runs (109 atoms): 55 to 207 s each on one H100.", "screened hybrid single point in our DFT code (108 atoms): 819 s on 16 vCPUs (AMD EPYC).", "screened hybrid single point with a search for a lower electronic state in our DFT code, 5 runs (109 atoms): 67 to 179 s each on one H100.", "rev-vdW-DF2 single point in our DFT code (108 atoms): 36 s on 16 vCPUs (AMD EPYC).", "rev-vdW-DF2 relaxation with a search for a lower electronic state in our DFT code, 5 runs (109 atoms): 170 to 837 s each on 16 vCPUs (Intel Xeon 6975P-C, Intel Xeon Platinum 8259CL, Intel Xeon Platinum 8488C).", "r²SCAN+rVV10 spin–orbit single point in our DFT code (108 atoms): 107 s on 32 vCPUs (AMD EPYC).", "r²SCAN+rVV10 spin–orbit single point with a search for a lower electronic state in our DFT code, 5 runs (109 atoms): 27 to 52 s each on one H100."]}